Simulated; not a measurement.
{"formula": "Ti2CoRh", "space_group": "P4/mmm", "property": "magnetocrystalline anisotropy and orbital moments", "method": {"name": "r²SCAN with spin–orbit coupling, in the projected form, by second variation, summed by tetrahedra", "program": "dft", "known_error": "On 20 ferromagnetic metals in our tests, given their measured structures and orders, it had the measured easy direction for 16 and the anisotropy constant within a factor of two for 10, but another order can reverse its sign. r²SCAN has no unique form for spins that can tilt. On 60 random magnets with small cells, in the DFT code but with smearing, older PAW data and coarser k-meshes, the spin–orbit part in its multicollinear form, which we trust less, differed from the projected form's by a median of 21%, and had the other sign for 6. In the projected form, second variation came within 10% of self-consistent runs for 56 of the 58 of those that had both."}, "notes": ["The anisotropy is for 0 K, and includes the dipolar energy. We haven't tested the orbital moments against measurements.", "The remaining notes are on the crystal's structure and ground state.", "r²SCAN can give a metal moments that are too large, or that the real one lacks, and can choose the wrong order."], "caution": "The crystal's structure or ground state is in some doubt; see the notes after the results.", "structure": {"cell": {"a": 3.001, "c": 6.24}, "sites": [["Ti", "2g", 0, 0, 0.2383], ["Co", "1c", 0.5, 0.5, 0], ["Rh", "1d", 0.5, 0.5, 0.5]], "relaxed_in": "r²SCAN", "starting_structure": "a calculated one from the Alexandria database"}, "values": {"anisotropy_constant_MJ_per_m3": -0.13, "anisotropy_energy_meV_per_magnetic_atom": -0.044, "easy_plane_at_right_angles_to": "c", "direction_is_clear_of_the_k_point_error": true, "orbital_moments_μB": {"spins along c": {"Ti": -0.004, "Co": 0.046}, "spins along a": {"Ti": -0.003, "Co": 0.046}}}, "ground_state": {"method": "r²SCAN", "program": "dft", "energy_above_hull_meV_per_atom": 0, "magnetic_order": "antiferromagnetic"}, "notes_on_the_results": {"notes": ["In the calculated order, spins are parallel out to 6.00 Å, and opposed in all of the Co–Co pairs at 6.24 Å and in none at 6.71 Å. The real crystal's pattern can be another.", "Spin–orbit coupling is added to the collinear state by second variation. In r²SCAN the spin moments within atomic spheres are Ti ±0.09, Co ±1.56 μB.", "The spins lie in the plane at right angles to c. Along c they cost 0.044 meV per magnetic atom more, so K = −0.126 MJ/m³, to within about 0.011 from the k-points and how they are summed.", "In meV per magnetic atom, the energy along a less that along c is made of −0.0182 from spin–orbit coupling in second variation with smearing, −0.0033 from removing the smearing and −0.0229 from the dipolar fields between the atoms (without a sample's shape). Half the change in each element's spin–orbit energy is Ti +0.0061, Co −0.0259, Rh +0.0014. That splits what two elements cause together equally between them, and would add up to the first part if second order were exact.", "Orbital moments are means over a site's atoms, projected on orthogonalised (Löwdin) atomic orbitals, in second variation, and positive where parallel to the atom's spin.", "The dipolar part is summed over the spin density of the run without spin–orbit coupling. It leaves out each atom's field on itself, taking an atom to be all the points that lie nearest to it.", "In its projected form, r²SCAN sees the spin density only along the direction that is being tested, so a tilt of the spins away from that direction has no exchange field.", "The finest k-mesh has 3,456 points. The directions' energies are summed on it by tetrahedra, which have no smearing but converge more slowly with the k-mesh. The density, the spin and orbital moments and the elements' shares have a Gaussian smearing of 0.1 eV. The PAW data and the cutoff, of 561 eV, are the defaults of the DFT code.", "The remaining notes are on the crystal's structure and ground state.", "Against the structure on which the magnetic orders were first compared, the lowest one's relaxation strains the crystal by up to 2.0%."]}, "run_times": {"this_property": ["r²SCAN single point (8 atoms, 432 k-points, spin-polarised): 35 s on 4 vCPUs (Intel Xeon).", "NumPy and SciPy, dipolar sum over the spin density: 6 s on 4 vCPUs (Intel Xeon).", "r²SCAN single point with force-theorem magnetic anisotropy, continued from the converged state (8 atoms, 432 k-points, 3,456-point k-mesh for the non-self-consistent bands, spin-polarised): 3.8 min on 4 vCPUs (Intel Xeon).", "Together these used 18 vCPU-minutes."]}}